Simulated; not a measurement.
{"step": "O2* → 2 O*", "face": "Ni(111)", "about": "Part of a network of reactions for the thermal atomic layer deposition of Ni on itself. The slab was cut from the crystal at rev-vdW-DF2's lattice (a = 3.497 Å), and is 6.1 Å thick, with its lowest 50% of atoms held. It's a magnet in rev-vdW-DF2, with up to 0.7 μB on an atom, and the learned potentials that proposed its structures take no spin. In rev-vdW-DF2's tests of this slab with Cl, CO and an adatom, a finer k-mesh than the energies' moved an energy of adsorption by up to 0.01 eV (0.8%), a wider cell (where the site was the same) by 0.007 eV (0.4%), and more held layers by 0.01 eV (0.6%), where the percentages are of those energies' mean size. r²SCAN+rVV10 makes the clean slab a stronger magnet than rev-vdW-DF2 does (0.81 μB an atom against 0.65), and can stand apart on it: counted from CH₄ and H₂, it puts a C atom 0.48 eV higher, against at most 0.13 on the pure metals without spin.", "method": "Plane-wave PAW DFT in our DFT code. rev-vdW-DF2 made the structures and vibrations, from starts that learned potentials proposed, and r²SCAN+rVV10, optB88-vdW and RPBE are single points on those structures. optB88-vdW is close kin to rev-vdW-DF2, so their agreement shows little, and RPBE has no dispersion, so it binds large fragments too weakly. A star marks what is adsorbed. Each fragment is alone in its cell on a clean face, where a film that grows is crowded and rough. Energies are electronic, with no zero-point energy unless they say so. The slab is Ni64, with its lowest 32 atoms held, in a cell of 0.85 nm² by 20 Å, with a dipole correction. Its k-mesh is 2×2 shifted for structures and 3×3 shifted for energies, which are extrapolated from a Gaussian smearing of 0.2 eV. Each energy had a search for lower electronic states. rev-vdW-DF2's also tested for a magnet, and the other methods have spin only where it found one. Wavenumbers are with the slab held still, so by the reduced mass the stretch of a bond to one of its atoms is too low, by up to about half where that atom is much the lighter. Reactants and products are each at their lowest found, and apart, from runs that aren't among those timed here. For a metal complex that any cycle doses, a whole silane, H2, O2, O3 and N2O, that is only among the forms in which it lands from the gas. Free molecules and solids were relaxed in rev-vdW-DF2 too, in cells and meshes of their own, and each method has one cutoff for them and the slab. Atoms count as bonded within 1.22 times the sum of their covalent radii plus 0.1 Å, and hollows of different stacking aren't told apart.", "search": "The learned potential PET-MAD began 18 scans and 40 guesses with the bonds half made, and refined the lowest, which it also tried at 24 other places. Another learned potential climbed from 32 copies of the lowest tops. DFT tried 3 of the lowest paths, and a lower one may exist. Moves between sites and conformers are taken to be faster than the step. One calculator jumped between all these structures, which is the likely cause of any warning on its trajectory's energy.", "known_errors": ["Against 15 barriers of small molecules on Ru, Rh, Ir and NiAl, derived from measurements (three are those of functionals that match molecular beams, one of them RPBE), the mean absolute error was 0.41 eV (46% of the mean size) in rev-vdW-DF2, 0.50 (55%) in r²SCAN+rVV10, 0.35 (39%) in optB88-vdW and 0.16 (18%) in RPBE. On average rev-vdW-DF2 put the 7 from the gas 0.56 eV (77%) too low, the 5 splittings on the surface 0.29 eV (31%) too low and the 3 recombinations 0.28 eV (22%) too high. In rev-vdW-DF2, 29 differences between them of over 0.2 eV (0.87 on average) were 58% off, and 86% had the right sign. So rev-vdW-DF2 missed our pass mark (0.2 eV and 25%, with differences under 50% off and 85% right in sign). RPBE met it. Trends between faces are barely tested. No measured case had a halogen, a precursor or a large ligand, or was on Mo or a silicide.", "A random 162 steps were searched again on PET-MAD alone, about three times as hard and from another seed. In rev-vdW-DF2 its top was over 0.1 eV lower (about 14% of a typical barrier) in 24, and that much higher in 11. Only 10 of the lower ones were converged saddles that lead to the products, and those were at most 0.5 eV lower.", "As a test of the program alone, VASP made r²SCAN+rVV10 single points on the same structures for 1099 steps of smaller fragments without spin. Its barriers differed from our DFT code's by a mean 0.004 eV (0.6% of their mean size), and by at most 0.03."], "outcome": "The top is a saddle that was converged on DFT's forces, with a negative curvature along its mode. DFT relaxations from its two sides gave the structures before and after it. Those could stop at 0.05 eV/Å, so either may be a shelf and no true minimum.", "top_above_the_reactants_eV": {"rev-vdW-DF2": 0.04, "r²SCAN+rVV10": 0.01, "optB88-vdW": 0.04, "RPBE": 0.07, "range": "0.06 eV, of values near zero (0.03 eV without RPBE)"}, "top_above_the_free_molecule_eV": {"rev-vdW-DF2": -1.63, "r²SCAN+rVV10": -1.82, "optB88-vdW": -1.69, "RPBE": -0.84, "range": "0.98 eV, 66% of their mean size (0.19 eV without RPBE)", "signs": "agree"}, "reaction_energy_eV": {"rev-vdW-DF2": -3.28, "r²SCAN+rVV10": -3.46, "optB88-vdW": -3.27, "RPBE": -3.09, "range": "0.37 eV, 11% of their mean size (0.19 eV without RPBE)", "signs": "agree"}, "rates": {"about": "By transition-state theory, at kT/h over the highest in free energy of the top and the two sides, with no tunnelling, diffusion or count of equivalent paths. Where two fragments meet, a constant is per site, and is to be multiplied by both coverages. The adsorbate's atoms vibrate harmonically on a rigid slab, with imaginary modes and those under 50 cm⁻¹ raised to that, which understates the entropy of what is loosely bound.", "°C": [200, 300, 400], "forward": {"rev-vdW-DF2_zero_point_change_to_the_top_eV": -0.02, "rev-vdW-DF2_prefactor_over_the_top_at_300_°C_per_s": "3.9e+12", "log10_rate_constant_per_s": {"rev-vdW-DF2": [12.4, 12.4, 12.5], "r²SCAN+rVV10": [12.7, 12.7, 12.7], "optB88-vdW": [12.3, 12.4, 12.4], "RPBE": [12.0, 12.1, 12.2], "range": [0.7, 0.6, 0.5], "range_without_RPBE": [0.4, 0.3, 0.3]}}, "backward": {"rev-vdW-DF2_zero_point_change_to_the_top_eV": -0.05, "rev-vdW-DF2_prefactor_over_the_top_at_300_°C_per_s": "1.9e+13", "log10_rate_constant_per_s": {"rev-vdW-DF2": [-21.6, -15.4, -11.1], "r²SCAN+rVV10": [-23.2, -16.8, -12.3], "optB88-vdW": [-21.5, -15.4, -11.1], "RPBE": [-19.9, -14.0, -9.9], "range": [3.3, 2.8, 2.4], "range_without_RPBE": [1.7, 1.4, 1.2]}}, "from_the_gas": {"about": "Of an ideal gas that is trapped at every collision, and then either leaves or takes this step, on 15 sites a nm².", "collisions_per_site_and_s_at_10_Pa": [14000.0, 13000.0, 12000.0], "log10_chance_per_collision": {"rev-vdW-DF2": [0.0, 0.0, 0.0], "r²SCAN+rVV10": [0.0, 0.0, 0.0], "optB88-vdW": [0.0, 0.0, 0.0], "RPBE": [0.0, 0.0, 0.0], "range": [0.0, 0.0, 0.0], "range_without_RPBE": [0.0, 0.0, 0.0]}}}, "in_rev-vdW-DF2": {"apart": {"O2*": "O to 2 Ni; O to 1 Ni", "O*": "O to 3 Ni"}, "along_the_path": {"before": {"eV_against_the_top_on_the_structures_mesh": -0.04, "parting_O1–O2_Å": 1.46, "bonded": "O to 1 Ni; O to 2 Ni"}, "top": {"eV_against_the_top_on_the_structures_mesh": 0.0, "parting_O1–O2_Å": 1.51, "bonded": "O to 1 Ni; O to 2 Ni"}, "after": {"eV_against_the_top_on_the_structures_mesh": -3.0, "parting_O1–O2_Å": 2.8, "bonded": "O to 3 Ni (×2)"}}, "at_the_top": {"bonds_to_the_slab_Å": {"O1–Ni(s)": [1.82], "O2–Ni(s)": [1.89, 1.92]}, "own_bonds_Å": {"O1–O2": 1.51}, "bader_charge_e": -0.93, "bader_charges_e": {"O1": -0.45, "O2": -0.48}, "work_function_eV": {"clean": 5.33, "with_it": 5.63}, "d_band_centre_of_the_bonded_atoms_when_clean_eV": -1.46, "moment_of_the_cell_μB": {"clean": 41.45, "with_it": 41.74}, "largest_move_of_a_slab_atom_Å": 0.14, "wavenumbers_cm-1": "7i 157 304 356 457 543", "structure_Å": "O1 0.00 0.00 1.62; O2 0.44 -1.44 1.51; Ni(s) 0.59 0.65 0.03; Ni(s) -0.72 -1.69 0.04; Ni(s) 1.77 -1.57 0.13"}}, "doubts": ["Some of these results are doubtful; see the notes after them."], "notes_on_the_results": {"doubts": ["On PET-MAD the molecule broke as it landed in 16 of 40 tries, so it probably also has a faster way to split than this one."]}, "run_times": ["a search for a fragment's poses with the learned potential PET-MAD (66 atoms): 457 s on 16 vCPUs (Intel Xeon).", "a search for a step's saddles with the learned potential PET-MAD (66 atoms): 1,491 s on 16 vCPUs (Intel Xeon).", "rev-vdW-DF2 search for a saddle and its ends in our DFT code, with the learned potential PET-MAD choosing the steps, 2 runs (66 atoms): 881 to 1,599 s each on 16 vCPUs (AMD EPYC).", "rev-vdW-DF2 relaxation of a slab in our DFT code (64 atoms): 78 s on 16 vCPUs (AMD EPYC).", "rev-vdW-DF2 single point on a slab in our DFT code, with a search for lower electronic states, 3 runs (64 to 66 atoms): 79 to 169 s each on 16 vCPUs (AMD EPYC).", "r²SCAN+rVV10 single point on a slab in our DFT code, with a search for lower electronic states, 2 runs (64 to 66 atoms): 303 to 778 s each on 16 vCPUs (AMD EPYC, Intel Xeon).", "optB88-vdW single point on a slab in our DFT code, with a search for lower electronic states, 2 runs (64 to 66 atoms): 140 to 506 s each on 16 vCPUs (AMD EPYC, Intel Xeon).", "RPBE single point on a slab in our DFT code, with a search for lower electronic states, 2 runs (64 to 66 atoms): 107 to 141 s each on 16 vCPUs (AMD EPYC, Intel Xeon).", "searches for saddles and their ends with a learned potential, and not DFT (66 atoms): 21 s on one shared H100.", "rev-vdW-DF2 force constants of an adsorbate by finite differences in our DFT code (66 atoms): 588 s on 16 vCPUs (Intel Xeon)."]}